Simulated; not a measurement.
{"formula": "Cs2GeF6", "space_group": "Fm-3m", "property": "orbital make-up of the electronic states", "method": {"name": "r²SCAN, with Löwdin's projections of the states", "program": "our DFT code", "known_error": "In our tests on 61 crystals, our DFT code and VASP agreed within 0.05 eV on a centre and 1 point on a share nine times in ten, but another choice of orbitals often changes a share by 10 to 60% of itself, and typically moves a centre by 0.1 eV, or by 0.3 for an early metal's d and 0.7 for a metal's p."}, "notes": ["Our DFT code projects the states on free atoms' orbitals, made orthogonal by Löwdin's method, and our own script averages over energy, so counts and shares are approximate.", "A shell's centre is the mean energy of the middle 80% of its filled states, over all its element's atoms, and its marks are the means around their 10% and 90% points. Its count includes its share of the bonds, so a formally empty shell has one too.", "What a shell has below the lowest energy that is counted, as in the 2s bands of N, O and F, is left out, so its count can be short.", "Energies are from the valence-band top, and states are counted down to −12 eV, or −17 for Cs 5p and Ge 4s. A shell may have gaps between its marks, so its centre is a mean and needn't be a level. Weight in a distant band can pull a mark far out, and the centre too.", "The shares of the highest filled and the lowest empty state are means over any states that are degenerate with them. Those within 0.3 eV can differ, since a flatter band nearby can outweigh that state.", "The empty d shell of Cs isn't projected on, so the other atoms' shares take in part of that weight.", "These states are calculated without spin–orbit coupling, which would split Cs 5p.", "The remaining notes are on the crystal's structure and ground state.", "The gap of a halide in r²SCAN is typically 25 to 35% too narrow, by our tests."], "caution": "Some of these results are doubtful; see the notes after them.", "structure": {"cell": {"a": 8.977}, "sites": [["Cs", "8c", 0.25, 0.25, 0.25], ["Ge", "4a", 0, 0, 0], ["F", "24e", 0.2013, 0, 0]], "relaxed_in": "r²SCAN", "starting_structure": "a measured one from the Crystallography Open Database"}, "values": {"filled_shells": {"Cs 5p": {"electrons_per_atom": 6.0, "centre_eV": -3.82, "lower_mark_eV": -4.1, "upper_mark_eV": -2.4}, "Ge 4s": {"electrons_per_atom": 0.5, "centre_eV": -5.92, "lower_mark_eV": -5.9, "upper_mark_eV": -5.9}, "Ge 4p": {"electrons_per_atom": 0.7, "centre_eV": -3.23, "lower_mark_eV": -4.0, "upper_mark_eV": -2.9}, "F 2p": {"electrons_per_atom": 5.7, "centre_eV": -1.13, "lower_mark_eV": -3.6, "upper_mark_eV": 0.0}}, "shares_within_0.3_eV_of_the_valence_band_top_percent": {"F 2p": 99, "the rest": 1}, "shares_within_0.3_eV_of_the_conduction_band_bottom_percent": {"Ge 4s": 18, "F 2p": 14, "the rest": 68}, "shares_of_the_highest_filled_state_percent": {"F 2p": 100}, "shares_of_the_lowest_empty_state_percent": {"Ge 4s": 16, "F 2p": 12, "the rest": 72}}, "ground_state": {"method": "r²SCAN", "program": "our DFT code", "energy_above_hull_meV_per_atom": 0, "magnetic_order": "none"}, "notes_on_the_results": {"notes": ["The highest energy at which Cs 5p holds most of the states is −3.44 eV, and the next band begins 0.20 eV above that.", "The rest of the states lies in shells that aren't named, such as most elements' outer s, or in no orbital, as between the atoms. At the conduction-band bottom it is so large that the named shells are a poor description. Most metals' empty p shells aren't projected on, so their neighbours' counts and shares take in part of that weight."]}, "run_times": {"this_property": ["Our DFT code, r²SCAN single point with density of states (9 atoms, 5×5×5 k-mesh, 11×11×11 k-mesh for the density of states): 5 s on 16 vCPUs (AMD EPYC)."]}}